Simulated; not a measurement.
{"film": "amorphous In–Ga–Zn oxide (In:Ga:Zn = 1:4:1)", "defect": "an oxygen vacancy", "method": "Plane-wave PAW DFT in VASP 6.6.1, with the potentials In_d, Ga_d_GW, Zn, O and H, at 450 eV, in a periodic amorphous cell of about 72 metal atoms, made self-consistent at the one k-point (¼, ¼, ¼). Each run begins with a rough one in PBEsol, which in a charged cell gives a BRMIX warning, as it starts from neutral atoms. Every run is a single point at a structure that r²SCAN relaxed in our DFT code, in a cell that a learned potential had quenched. A defect's structure is a minimum from a search about one site. It needn't be the lowest there, nor its charge the stable one. The cell has one defect for about 100 O, and a uniform background cancels any charge. Its O are matched to the perfect film's by the least movement, which also names any vacant site, and a distance from the defect is from the nearest of that site and its H. The O K edge is the absorption of X-rays by one O's 1s electron, in the dipole approximation, as the mean of three polarisations. The cell is made self-consistent, without spin, with a whole 1s electron or half of one taken from that O and from the cell, in the meta-GGA r²SCAN or LAK. With that density held, the empty levels are found at four special k-points. A line's energy is its level, plus the cost in total energy of the whole hole in the same functional, plus one constant for each method, which puts crystalline ZnO's highest peak at 537.6 eV, the median of seven published spectra, which span 1.1 eV. Lines are Gaussians, 1 eV wide at half height, and there are no vibrations or excitations of a second electron. Everything is for 528 to 548 eV. The edge is where the cross-section first reaches 0.25 Mb, the mean energy is weighted by it, and a peak is a maximum that stands out by 3% of the highest. An initial-state shift is the depth of r²SCAN's 1s level with no hole, less the mean in the perfect cell. For that, the levels of the half of the atoms that lie furthest from the defect are aligned with the perfect cell's. The O is the hydroxyl's, or at a vacancy the one within 4 Å whose level the vacancy changes most, up or down. It's compared with the O at the same site of the perfect film. A film's spectrum would be the mean over all its O. The initial-state shifts aren't corrected for the charged defect's periodic images or background. In, Ga and Zn count as bonded to O within 2.65, 2.35 and 2.5 Å, and to H within 2.45, 2.2 and 2.25, and H to O within 1.3.", "film's_making": "The film is modelled by 8 cubic, periodic and stoichiometric cells of 174 atoms, with no surface and no hydrogen of their own. A learned potential cooled each from a melt, at 10 K/ps from 1,900 to 700 K, at no pressure. r²SCAN relaxed the cells to zero pressure, though a cube keeps a shear stress of about 1 GPa, and aged them: it put a vacancy (neutral, and +2) or a proton at each O, or a hydride beside each metal atom, relaxed, undid that and relaxed again, and kept any form that was over 0.04 eV lower with no O–O or metal–metal bond. A wider search can still find lower ones. A sputtered or ALD film isn't made so, and its structure may differ.", "known_errors": "At three sites in r²SCAN with a whole hole, a 3×3×3 mesh in place of the four k-points changed the cross-section by 1% on average, and moved the edge and peaks by at most 0.1 eV, though a faint peak can come or go. No larger cell was tried, and no second code has repeated a spectrum.", "lab_check": "Six measured peaks of crystalline β-Ga₂O₃, In₂O₃ and Mg(OH)₂ were compared with our nearest ones. On the scale that we had fixed beforehand, from the highest peaks of ZnO and MgO, r²SCAN's with a whole hole were 1.0 eV off on average, or 30% of the peaks' spacing, which misses our bar of 15%. That matched different peaks of MgO, so after seeing the spectra we set the scale here on ZnO alone. On it the miss is 0.5 eV (15%) with a whole hole in either functional, which is no fresh test. Half a hole does as well on the oxides, but gives no separate first peak in the hydroxide. The heights weren't checked, and we found no measured spectrum of a film like these or of a defect.", "series": "O K edges: oxygen vacancies in amorphous In–Ga–Zn oxide (In:Ga:Zn = 1:4:1)", "cell": {"name": "cell 8, site 169", "atoms_with_no_defect": "In12 Ga48 Zn12 O102", "side_Å": 12.8, "film's_density_g/cm³": 5.53}, "charge": "+2", "metals_about_the_vacant_site_in_the_perfect_film": "InGa2Zn", "atoms_within_4_Å_of_the_defect_or_described_below,_by_their_numbers_in_this_cell,_xyz_in_Å": "the vacant site: 0.00 0.00 0.00; In 5: -1.11 -1.23 1.68; Ga 58: -2.13 -0.40 -1.17; Zn 62: 2.51 -0.98 -0.42; O 171: -1.97 1.48 -1.21; Ga 36: 0.48 2.76 0.40; O 149: 0.54 2.43 -1.46; O 83: -2.74 -0.76 0.57; O 97: -1.44 -2.11 -1.49; O 95: -1.07 2.42 1.34; O 85: 0.26 -2.81 0.95; O 165: 2.74 0.84 -1.07; O 92: 2.54 -0.90 1.46; O 124: 1.80 2.03 1.43; O 125: 1.68 -2.14 -1.63; Zn 71: 1.67 0.53 2.68; O 155: 0.46 -1.08 3.00; Ga 39: -0.74 1.75 -2.73; O 127: -1.51 0.11 -3.23; In 9: 0.13 -3.51 -1.05; O 104: -2.12 0.23 3.01; Ga 22: 1.77 -2.46 2.20; Ga 45: 3.29 1.87 0.36; Ga 51: 2.20 1.80 -2.58", "about_this_form": ["The film doesn't go back once this defect is undone, so its changes include a lasting rearrangement."], "O": "atom 127", "is": "the most changed O within 4 Å", "neighbours_(and_how_many_O_each_metal_has)": "Ga at 1.79 Å (4 O), Ga at 1.88 Å (5 O), Ga at 2.21 Å (5 O)", "from_the_defect_Å": 3.57, "in_the_perfect_film": "Ga at 1.81 Å (4 O), Ga at 1.92 Å (5 O), Ga at 1.97 Å (5 O)", "moved_from_there_Å": 0.22, "initial-state_shift_in_r²SCAN_eV": -0.41, "of_which_the_change_from_the_perfect_film_eV": -0.75, "absorption_in_the_perfect_film": {"cross-section_in_Mb_at_every_0.5_eV_from_528_eV": {"r²SCAN, whole hole": "0.00 0.00 0.00 0.00 0.00 0.00 0.02 0.09 0.21 0.31 0.48 0.83 1.31 1.63 1.49 1.03 0.72 0.59 0.49 0.39 0.36 0.43 0.54 0.57 0.51 0.45 0.40 0.37 0.38 0.41 0.44 0.42 0.40 0.41 0.43 0.45 0.50 0.51 0.54 0.58 0.57", "r²SCAN, half a hole": "0.00 0.00 0.00 0.00 0.00 0.01 0.03 0.08 0.16 0.26 0.41 0.65 0.95 1.37 1.66 1.47 1.19 0.98 0.75 0.56 0.51 0.58 0.66 0.66 0.59 0.53 0.46 0.43 0.45 0.51 0.50 0.47 0.46 0.46 0.47 0.52 0.53 0.55 0.62 0.66 0.63", "LAK, whole hole": "0.00 0.00 0.00 0.00 0.00 0.00 0.02 0.10 0.21 0.30 0.47 0.83 1.28 1.56 1.42 0.99 0.71 0.56 0.46 0.37 0.36 0.43 0.54 0.56 0.50 0.44 0.38 0.35 0.36 0.39 0.42 0.41 0.39 0.40 0.42 0.45 0.49 0.50 0.52 0.57 0.55"}, "peaks_in_eV_(and_Mb)": {"r²SCAN, whole hole": "534.6 (1.64), 539.3 (0.57)", "r²SCAN, half a hole": "535.0 (1.66), 539.2 (0.68), 542.7 (0.51)", "LAK, whole hole": "534.6 (1.57), 539.3 (0.56)"}, "edge_eV": {"r²SCAN, whole hole": 532.19, "r²SCAN, half a hole": 532.46, "LAK, whole hole": 532.23}, "mean_energy_eV": {"r²SCAN, whole hole": 538.88, "r²SCAN, half a hole": 539.09, "LAK, whole hole": 538.87}}, "absorption_with_the_defect": {"cross-section_in_Mb_at_every_0.5_eV_from_528_eV": {"r²SCAN, whole hole": "0.00 0.00 0.00 0.00 0.00 0.02 0.07 0.15 0.27 0.45 0.67 1.02 1.21 1.13 0.94 0.82 0.72 0.57 0.48 0.52 0.65 0.71 0.67 0.59 0.50 0.44 0.41 0.41 0.43 0.45 0.44 0.43 0.42 0.41 0.40 0.42 0.45 0.45 0.45 0.47 0.45", "r²SCAN, half a hole": "0.00 0.00 0.00 0.00 0.01 0.04 0.08 0.14 0.21 0.32 0.54 0.87 1.10 1.11 1.09 1.08 0.96 0.75 0.64 0.69 0.82 0.89 0.84 0.74 0.61 0.54 0.51 0.53 0.57 0.53 0.49 0.47 0.46 0.46 0.47 0.49 0.51 0.51 0.53 0.52 0.49", "LAK, whole hole": "0.00 0.00 0.00 0.00 0.00 0.02 0.08 0.16 0.29 0.44 0.66 1.01 1.14 1.04 0.88 0.80 0.70 0.55 0.47 0.53 0.65 0.70 0.65 0.57 0.49 0.42 0.40 0.40 0.41 0.44 0.45 0.43 0.40 0.39 0.40 0.42 0.44 0.44 0.44 0.46 0.44"}, "peaks_in_eV_(and_Mb)": {"r²SCAN, whole hole": "534.1 (1.21), 538.5 (0.71), 542.5 (0.45)", "r²SCAN, half a hole": "534.3 (1.12), 538.5 (0.89), 542.0 (0.57), 547.1 (0.53)", "LAK, whole hole": "534.0 (1.14), 538.5 (0.70), 542.8 (0.45)"}, "edge_eV": {"r²SCAN, whole hole": 531.92, "r²SCAN, half a hole": 532.21, "LAK, whole hole": 531.87}, "mean_energy_eV": {"r²SCAN, whole hole": 538.75, "r²SCAN, half a hole": 539.01, "LAK, whole hole": 538.76}}, "change_from_the_perfect_film_eV": {"edge": {"r²SCAN, whole hole": -0.27, "r²SCAN, half a hole": -0.25, "LAK, whole hole": -0.36}, "mean energy": {"r²SCAN, whole hole": -0.13, "r²SCAN, half a hole": -0.07, "LAK, whole hole": -0.12}}, "run_times": ["r²SCAN ground state, with core levels and field gradients, in VASP, 2 runs (173 to 174 atoms): 751 to 799 s each on 16 vCPUs (AMD EPYC).", "r²SCAN single point with a core hole, and its absorption at that density, in VASP, 2 runs (173 to 174 atoms): 2,429 to 3,060 s each on 16 vCPUs (AMD EPYC, Intel Xeon).", "r²SCAN single point with half a core hole, and its absorption at that density, in VASP, 2 runs (173 to 174 atoms): 2,497 to 2,850 s each on 16 vCPUs (AMD EPYC, Intel Xeon).", "LAK single point with a core hole, and its absorption at that density, in VASP, 2 runs (173 to 174 atoms): 1,561 to 3,019 s each on 16 vCPUs (AMD EPYC).", "LAK ground state, with core levels and field gradients, in VASP, 2 runs (173 to 174 atoms): 742 to 849 s each on 16 vCPUs (AMD EPYC)."]}